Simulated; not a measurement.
{"molecule": "Ru(NH2)(hfac)(CO)2", "what": "The cross section and rate for the ionisation of amidodicarbonyl(hexafluoroacetylacetonato)ruthenium by electrons, with its polarisability, in the gas", "formula": "C7H3F6NO4Ru", "ligands": {"NH2": "amido", "hfac": "hexafluoroacetylacetonato", "CO": "carbonyl"}, "about": "Each species is calculated as one molecule in vacuum, in its lowest form found. Molecules are chosen to fill series, and some have never been made.", "method": {"structure": "The lowest form found of the neutral, a singlet, from starts that the learned potential OrbMol-v2 proposed. It was relaxed in ωB97X-D3(BJ), in PySCF.", "cross_section": "The binary-encounter-Bethe (BEB) model of Kim and Rudd (Phys. Rev. A 50, 3954), a formula with no fitted constant, on the binding and kinetic energies of Hartree–Fock orbitals from PySCF 2.15.1. Those are in def2-TZVP. The level with the largest share (90%) of the orbital that ωB97X-D3(BJ)'s ion lacks is moved to ωB97M-V's vertical ionisation energy, as is any that lies above that, and the others keep Hartree–Fock's energies, which are often too deep. The rates depend strongly on those levels, so they're rougher than the peak. It's the total over all the ions that a collision gives, but leaves out excitation followed by autoionisation. Orbitals of like energies are listed together. Atoms beyond Ne have that basis uncontracted, and SBKJC core potentials, after Huo and Kim (Chem. Phys. Lett. 319, 576). Ionisation from those cores is left out.", "on_G₀W₀'s_levels": "The same sum, on ωB97X-D3(BJ)'s orbitals in that basis, with their binding energies from PySCF's G₀W₀ (density-fitted, by analytic continuation), and with no level moved. Each estimates a band of the photoelectron spectrum, without spin–orbit coupling, though beyond about 20 eV a real band often breaks up into satellites. Levels that DFT puts deeper than 40 eV only keep DFT's energies, and are marked so. A level's make-up is Löwdin's, in the free atoms' orbitals.", "dipole_and_polarisability": "ωB97M-V without its VV10 term, in PySCF, with all electrons in x2c-TZVPPall and diffuse functions. The polarisability is the electronic part alone, from the dipole in small static fields."}, "checks_against_measurements": ["On 1 measured peak cross section of a transition metal's compound, BEB on Hartree–Fock's levels is off by 0.30 Å² (2.0%), but that is too few to judge. BEB on G₀W₀'s levels is off by 9.7%.", "The rates, and the cross sections away from the peak, aren't checked.", "On 23 measured first photoelectron bands of transition metals' compounds (mostly closed shells), G₀W₀ is off by a mean of 0.25 eV (2.6%) and at most 0.7 eV, which passes the limit of 5% that was set beforehand. Their deeper levels aren't checked.", "On 16 measured polarisabilities (of hydrides, halides, three metallocenes and OsO4), ωB97M-V is off by a mean of 0.31 Å³ (3.6%), which passes the limit of 6% that was set beforehand, as do its trends. It had no case like this one, so this counts as unchecked."], "vertical_ionisation_energy_eV": {"ωB97M-V": 8.62, "PBE0-D3(BJ)": 8.5, "r²SCAN-D4": 8.39, "B2GP-PLYP-D3(BJ)": 8.89}, "Hartree–Fock_orbitals_[binding_eV,kinetic_eV,electrons]": [[9.8, 52.2, 2, "moved to the ionisation energy"], [10.8, 40.8, 2], [11.6, 54.7, 2], [12.1, 67.8, 2], [12.6, 63.1, 2], [13.5, 65.0, 2], [14.5, 62.1, 2], [15.3, 51.0, 2], [16.2, 54.0, 2], [16.5, 54.1, 2], [17.1, 53.4, 4], [17.4, 61.0, 2], [17.9, 55.1, 2], [18.2, 94.5, 4], [18.4, 55.2, 4], [18.6, 63.2, 4], [18.6, 83.8, 8], [19.0, 54.2, 4], [19.4, 73.0, 2], [19.8, 83.0, 6], [20.2, 68.9, 2], [21.2, 59.4, 2], [21.5, 66.2, 2], [22.9, 72.6, 12], [23.9, 60.4, 2], [25.0, 68.2, 2], [27.3, 69.0, 2], [28.5, 64.0, 2], [30.1, 50.2, 4], [39.1, 71.1, 4], [41.8, 77.6, 4], [45.0, 105.1, 8], [47.5, 91.1, 4], [61.8, 59.8, 6], [89.3, 37.3, 2], [309.6, 436.0, 10], [313.8, 436.5, 4], [422.8, 601.9, 2], [561.8, 794.4, 8], [717.2, 1013.4, 12]], "BEB_cross_section_Å²": {"10 eV": 0.189, "12 eV": 0.609, "15 eV": 1.81, "20 eV": 4.76, "30 eV": 12.6, "50 eV": 21.4, "70 eV": 25.0, "100 eV": 26.4, "200 eV": 23.6, "500 eV": 15.2, "1000 eV": 9.61}, "its_peak": {"eV": 104, "Å²": 26.4}, "BEB_rate_coefficient_for_Maxwellian_electrons_m³_per_s": {"kT = 2 eV": {"value": 3.6e-16, "with_the_methods'_highest_and_lowest_ionisation_energies": [3.3e-16, 4e-16]}, "kT = 3 eV": {"value": 2.8e-15, "with_the_methods'_highest_and_lowest_ionisation_energies": [2.7e-15, 3e-15]}, "kT = 5 eV": {"value": 2e-14, "with_the_methods'_highest_and_lowest_ionisation_energies": [1.9e-14, 2e-14]}, "kT = 10 eV": {"value": 1.3e-13, "with_the_methods'_highest_and_lowest_ionisation_energies": [1.2e-13, 1.3e-13]}}, "on_G₀W₀'s_levels": {"G₀W₀_levels_[binding_eV,kinetic_eV,electrons,make-up]": [[8.7, 58.3, 2, "32% Ru 4d, 30% N 2p"], [9.8, 54.8, 2, "33% Ru 4d, 28% C 2p"], [9.9, 61.4, 2, "49% Ru 4d, 25% O 2p"], [10.4, 55.5, 2, "40% N 2p, 23% Ru 4d"], [10.8, 60.9, 2, "64% Ru 4d"], [11.6, 63.4, 2, "38% O 2p"], [12.4, 65.0, 2, "52% O 2p"], [13.8, 55.9, 2, "35% N 2p, 22% O 2p"], [14.6, 66.3, 4, "33% F 2p, 26% O 2p"], [15.2, 82.8, 6, "70% F 2p"], [15.5, 95.9, 2, "99% F 2p"], [15.9, 65.1, 4, "36% F 2p, 25% O 2p"], [16.0, 85.2, 6, "82% F 2p"], [16.1, 55.9, 2, "55% O 2p, 23% C 2p"], [16.7, 68.3, 12, "49% F 2p, 24% O 2p"], [16.8, 47.8, 2, "33% O 2p, 20% C 2p"], [16.8, 54.2, 4, "36% O 2p, 27% C 2p"], [17.0, 76.2, 2, "75% F 2p"], [17.5, 59.2, 2, "41% O 2p, 29% C 2p"], [18.5, 57.4, 2, "40% O 2p"], [18.6, 62.8, 2, "34% F 2p, 33% C 2p"], [19.4, 68.2, 2, "41% O 2p, 24% C 2s"], [19.8, 67.3, 2, "32% O 2p, 21% C 2s"], [20.5, 75.1, 8, "68% F 2p"], [21.1, 60.5, 2, "42% F 2p, 38% C 2p"], [22.2, 71.5, 2, "47% F 2p, 23% C 2p"], [23.9, 70.8, 2, "35% F 2p, 22% C 2s"], [24.7, 64.7, 2, "30% C 2p, 26% C 2s"], [25.7, 51.3, 2, "41% C 2s, 27% C 2p"], [26.0, 51.3, 2, "54% N 2s, 25% H 1s"], [32.8, 72.0, 4, "56% O 2s"], [35.2, 78.7, 4, "57% O 2s"], [38.4, 105.4, 8, "82% F 2s"], [41.1, 89.4, 4, "68% F 2s, 21% C 2s"], [54.7, 60.1, 6, "97% Ru 4p", "DFT's"], [78.2, 37.5, 2, "94% Ru 4s", "DFT's"], [282.9, 435.4, 10, "99% C 1s", "DFT's"], [287.0, 435.9, 4, "100% C 1s", "DFT's"], [392.3, 601.4, 2, "100% N 1s", "DFT's"], [525.0, 793.8, 8, "100% O 1s", "DFT's"], [675.2, 1012.8, 12, "100% F 1s", "DFT's"]], "BEB_cross_section_Å²": {"10 eV": 0.197, "12 eV": 1.08, "15 eV": 2.82, "20 eV": 7.7, "30 eV": 17.4, "50 eV": 27.3, "70 eV": 31.0, "100 eV": 32.1, "200 eV": 28.1, "500 eV": 17.9, "1000 eV": 11.2}, "its_peak": {"eV": 98, "Å²": 32.1}, "BEB_rate_coefficient_for_Maxwellian_electrons_m³_per_s": {"kT = 2 eV": 5.6e-16, "kT = 3 eV": 4.4e-15, "kT = 5 eV": 3e-14, "kT = 10 eV": 1.7e-13}, "agreement": "Its first level, at 8.67 eV, is 1% above ωB97M-V's vertical ionisation energy. Its peak is 22% above that on Hartree–Fock's levels, and its rate at kT = 3 eV is 57% above theirs."}, "in_ωB97M-V": {"dipole_moment_D": 1.65, "mean_polarisability_Å³": 22.5}, "atoms_in_ωB97X-D3(BJ)_Å": "Ru 0.000 0.000 0.000; N -0.779 0.775 1.565; H -0.208 1.459 2.052; H -1.756 0.970 1.732; F 2.510 -2.542 -3.170; C 2.954 -2.645 -1.908; F 2.526 -3.812 -1.407; F 4.295 -2.674 -1.943; C 2.403 -1.471 -1.062; O 1.152 -1.462 -1.014; C 3.317 -0.586 -0.463; C 2.931 0.442 0.401; C 4.029 1.289 1.084; F 3.862 2.585 0.777; F 5.268 0.933 0.711; F 3.944 1.160 2.416; O 1.772 0.797 0.746; H 4.379 -0.747 -0.633; C -1.638 -0.746 -0.527; O -2.639 -1.187 -0.848; C -0.007 1.093 -1.473; O -0.061 1.852 -2.327", "run_times": ["ωB97X-D3(BJ) relaxations of a neutral species, with its vibrations, and its single points in four functionals and with spin–orbit coupling, and its ions at that structure, its Hartree–Fock orbitals and its dipole in small fields, in PySCF (22 atoms): 2,362 s on 32 vCPUs (AMD EPYC).", "ωB97X-D3(BJ) single points of a neutral and its cation, with the neutral's Hartree–Fock orbitals and G0W0 levels, in PySCF (22 atoms): 904 s on 32 vCPUs (Intel Xeon)."]}